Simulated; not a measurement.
{"formula": "Ti4CoNiAs2", "space_group": "Pm", "property": "relaxed structure and formation energy", "method": {"name": "r²SCAN", "program": "dft", "known_error": "On magnetic metals in our tests, it missed measured formation enthalpies by 0.08 eV per atom and volumes by 2% on average. Its competing phases and elements may have used any of our builds. Put on one zero, their energies agreed within 0.13 meV per atom in nine of ten, but about one magnetic run in fifty ended in another state."}, "notes": ["A learned potential took the relaxation's first steps, and DFT finished it. No distortion of lower symmetry was looked for, except any that an order of spins or orbitals brings, so the crystal may be unstable against one.", "The hull is built from a list of measured and predicted phases of these elements, in the same method. Most of those were relaxed by a learned potential and then loosely by DFT, which in a few left the potential's cell as it was.", "In our tests the cohesive energies of 22 transition metals missed by 0.4 eV per atom on average, and a compound carries its elements' errors in proportion.", "The states at the Fermi level are averaged over about 0.1 eV.", "A label such as Ti1 counts that element's sites, in the structure's order.", "Our list of phases has no other structure of this formula, so none was compared.", "r²SCAN puts the magnetic metals Cr, Fe and Co too low in energy beside many of their compounds, so one that has been made can seem unstable, most of all where that element is among its competing phases. In our tests, the formation energies of CoSb, Co₂P, Zr₂Co, HfCo₂, FeGe, FeSi and Cr₃Si lay about 0.1 to 0.2 eV per atom above measured ones, but those of Pt's alloys with Cr or Fe (CrPt₃, FePt, FePt₃ and Fe₃Pt) lay about as far below."], "caution": "Some of these results are doubtful; see the notes after them.", "structure": {"cell": {"a": 5.007, "b": 3.547, "c": 7.079, "beta": 109.48}, "sites": [["Ti", "1a", 0, 0, 0], ["Ti", "1a", 0.4586, 0, 0.4875], ["Ti", "1b", 0.0682, 0.5, 0.653], ["Ti", "1b", 0.5263, 0.5, 0.1262], ["Co", "1a", 0.3857, 0, 0.87], ["Ni", "1b", 0.1318, 0.5, 0.2715], ["As", "1a", 0.8878, 0, 0.3601], ["As", "1b", 0.6358, 0.5, 0.7754]], "relaxed_in": "r²SCAN", "before_relaxation": {"source": "a calculated one from the Open Quantum Materials Database", "space_group": "Pm", "cell": {"a": 5.021, "b": 3.589, "c": 7.049, "beta": 110.16}, "sites": [["Ti", "1a", 0, 0, 0], ["Ti", "1a", 0.4601, 0, 0.4911], ["Ti", "1b", 0.064, 0.5, 0.6564], ["Ti", "1b", 0.5238, 0.5, 0.13], ["Co", "1a", 0.3861, 0, 0.8761], ["Ni", "1b", 0.1302, 0.5, 0.272], ["As", "1a", 0.8883, 0, 0.3631], ["As", "1b", 0.632, 0.5, 0.7781]]}}, "values": {"formation_energy_eV_per_atom": -0.715, "energy_above_hull_meV_per_atom": 89, "cohesive_energy_eV_per_atom": 4.95, "band_gap_eV": 0.0, "states_at_fermi_level_per_eV_per_atom": 0.59, "unenhanced_sommerfeld_coefficient_mJ_per_K2_per_mol_of_atoms": 1.4, "density_g_per_cm3": 6.43, "volume_Å3_per_atom": 14.82, "magnetic_order": "antiferromagnetic", "kind_of_order_is_decided_in_this_method": false, "net_moment_μB_per_formula_unit": 0.0, "dimensions_of_bonding": 3, "is_polar": true, "nearest_neighbours_Å": {"Ni–As": 2.35, "Co–As": 2.39, "Ti–Co": 2.4, "Ti–Ni": 2.51}, "neighbours": {"Ti1": "2 Co at 2.40 and 2.90 Å, 2 Ni at 2.54 Å, 3 As (2 at 2.66 and 1 at 2.79 Å) and 6 Ti (2 at 3.05, 2 at 3.14 and 2 at 3.31 Å)", "Ti2": "2 Ni at 2.55 Å, 4 As (1 at 2.59, 2 at 2.62 and 1 at 2.70 Å), 1 Co at 2.85 Å and 9 Ti at 3.14 to 3.55 Å", "Ti3": "2 Co at 2.53 Å, 4 As (1 at 2.59, 2 at 2.65 and 1 at 2.68 Å), 1 Ni at 2.82 Å and 7 Ti (4 at 3.14, 1 at 3.37 and 2 at 3.38 Å)", "Ti4": "2 Co at 2.47 Å, 2 Ni at 2.51 and 2.86 Å, 3 As (2 at 2.68 and 1 at 2.72 Å) and 7 Ti at 3.05 to 3.37 Å", "Co": "2 As at 2.39 Å and 7 Ti (5 at 2.40 to 2.53 and 2 at 2.85 to 2.90 Å)", "Ni": "2 As at 2.35 Å and 7 Ti at 2.51 to 2.86 Å", "As1": "2 Ni at 2.35 Å (98° apart) and 7 Ti at 2.59 to 2.79 Å", "As2": "2 Co at 2.39 Å and 7 Ti at 2.59 to 2.72 Å"}, "shortest_distances_of_other_pairs_Å": {"Co–Co": 3.55, "Ni–Ni": 3.55, "Co–Ni": 3.9}, "lowest_mixture_of_other_formulas": [{"formula": "Ti12As7", "space_group": "P-6", "share_of_atoms": 0.528, "formation_energy_eV_per_atom": -0.997, "structure_is_from": "our own calculations"}, {"formula": "TiNi3", "space_group": "P6_3/mmc", "share_of_atoms": 0.167, "formation_energy_eV_per_atom": -0.465, "structure_is_from": "the Materials Project"}, {"formula": "TiCoAs", "space_group": "F-43m", "share_of_atoms": 0.167, "formation_energy_eV_per_atom": -0.859, "structure_is_by_analogy": true}, {"formula": "TiCo", "space_group": "Pm-3m", "share_of_atoms": 0.139, "formation_energy_eV_per_atom": -0.408, "structure_is_from": "the Materials Project"}], "energy_above_that_mixture_meV_per_atom": 89}, "notes_on_the_results": {"notes": ["Through their 3 As, Ti1 and Ti4 each share edges with 3 Ti, and corners with 12 Ti (Ti–As–Ti 74 to 156°). Through their 4 As, Ti2 and Ti3 each share edges with 5 Ti, and corners with 14 Ti (Ti–As–Ti 74 to 156°). That count leaves out Co and Ni.", "The formation energy is relative to ω-Ti (lower in r²SCAN than its usual form), ferromagnetic fcc Co (lower in r²SCAN than its usual form), ferromagnetic fcc Ni and black As (not its usual form).", "The magnetic order is undecided, since the lowest states are too close to rank with confidence. DFT often gives a metal weak moments that the real one lacks, so this one's may not be real."]}, "run_times": {"relaxation_and_ground_state": ["The learned potential PET-OMat, first guess at the structure, which DFT may not use (8 atoms): 15 s on 4 vCPUs (AMD EPYC).", "r²SCAN single point, 5 runs (8 atoms): from 25 s to 36 s (both of those: 80 k-points, spin-polarised) on 4 vCPUs, summing to 2.6 min.", "r²SCAN single point, 12 runs: from 13 s (8 atoms, 756 k-points) to 1.7 min (16 atoms, 384 k-points, spin-polarised) on 16 vCPUs, summing to 8.5 min.", "r²SCAN relaxation, 3 runs: from 18 s (8 atoms, 324 k-points, 4 steps) to 68 s (16 atoms, 180 k-points, spin-polarised, 5 steps) on 16 vCPUs (AMD EPYC), summing to 1.8 min.", "r²SCAN single point with band energies (16 atoms, 384 k-points, bands at 298 k-points, spin-polarised): 3.0 min on 16 vCPUs (Intel Xeon).", "Together these used 3.7 vCPU-hours."]}}